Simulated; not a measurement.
{"formula": "C6H10O3N2·H2O", "space_group": "P1", "property": "effective masses", "method": {"name": "r²SCAN+rVV10 without spin–orbit coupling or phonons, as the bare bands' conductivity masses, averaged over each edge's carriers at 300 K", "program": "The DFT code and BoltzTraP2 26.3.1"}, "notes": ["A carrier's mass is the harmonic mean over directions.", "The distance to the next band is the least at one k-point, among the states within 0.1 eV of the edge.", "Coordinates of k are in the reciprocal axes of the conventional cell.", "The remaining notes are on the crystal's structure and ground state.", "In a crystal of molecules, the gap in r²SCAN+rVV10 was typically 35 to 45% narrower than by G₀W₀ in our tests."], "caution": "Some of these results are doubtful; see the notes after them.", "structure": {"cell": {"a": 4.636, "b": 5.076, "c": 8.139, "alpha": 94.98, "beta": 91.7, "gamma": 100.89}, "sites": [["C", "1a", 0, 0, 0], ["C", "1a", 0.0434, 0.359, 0.8015], ["C", "1a", 0.5321, 0.0328, 0.6296], ["C", "1a", 0.6814, 0.2904, 0.5637], ["C", "1a", 0.7551, 0.2333, 0.3829], ["C", "1a", 0.838, 0.1554, 0.8899], ["H", "1a", 0.0797, 0.5789, 0.6062], ["H", "1a", 0.1376, 0.887, 0.9279], ["H", "1a", 0.1375, 0.1359, 0.0943], ["H", "1a", 0.2238, 0.6016, 0.2555], ["H", "1a", 0.3496, 0.562, 0.0822], ["H", "1a", 0.5298, 0.7942, 0.8128], ["H", "1a", 0.5234, 0.4267, 0.5664], ["H", "1a", 0.5582, 0.1206, 0.3139], ["H", "1a", 0.7093, 0.2751, 0.9674], ["H", "1a", 0.6949, 0.5498, 0.2748], ["H", "1a", 0.8415, 0.8604, 0.0628], ["H", "1a", 0.9245, 0.1092, 0.3787], ["O", "1a", 0.2881, 0.4707, 0.8672], ["O", "1a", 0.3232, 0.886, 0.5487], ["O", "1a", 0.4051, 0.6393, 0.1955], ["O", "1a", 0.8661, 0.478, 0.3159], ["N", "1a", 0.639, 0.9696, 0.7723], ["N", "1a", 0.9496, 0.4217, 0.6572]], "relaxed_in": "r²SCAN+rVV10", "starting_structure": "a measured one from the Crystallography Open Database"}, "values": {"electron_mass_mₑ": 2.6, "electron_masses_by_direction_mₑ": {"at 7° from [110]": 1.4, "at 16° from [1−10]": 3.3, "at 16° from the normal to the ab plane": 8.0}, "electron_density_of_states_mass_mₑ": 2.8, "effective_density_of_conduction_states_at_300_K_per_cm3": 1.2e+20, "conduction_bottom_at": "zone-boundary point k = (0, 0, 0.5)", "distance_to_the_next_conduction_band_eV": 0.62, "hole_mass_mₑ": 3.9, "hole_masses_by_direction_mₑ": {"at 2° from [110]": 1.5, "at 10° from [101]": 21, "at 22° from [1−1−1]": 28}, "hole_density_of_states_mass_mₑ": 9.1, "effective_density_of_valence_states_at_300_K_per_cm3": 6.8e+20, "valence_top_at": "zone-boundary point k = (0.5, 0, −0.5)", "distance_to_the_next_valence_band_eV": 0.11}, "ground_state": {"method": "r²SCAN+rVV10", "program": "dft", "energy_above_hull_meV_per_atom": 129, "magnetic_order": "none"}, "notes_on_the_results": {"notes": ["HSE06 puts the valence top at zone-boundary point k = (0, 0.5, −0.5), so the holes' masses may differ from these.", "The remaining notes are on the crystal's structure and ground state.", "Its volume ends 8% smaller than in the measured structure from which it began. The calculation leaves out thermal and zero-point expansion.", "Another structure of this formula, a measured one (COD 2010804) in space group P2_1, made of separate C₆H₁₂O₄N₂ molecules, lies 6 meV per atom below the crystal."], "on_the_method": {"known_error": "We have no test on crystals of molecules or on bands as narrow as its holes', whose masses depend strongly on the functional, and whose real carriers often hop as small polarons."}}, "run_times": {"this_property": ["r²SCAN+rVV10 single point with band energies, 5 runs (24 atoms, 60 k-points): from 12 s (bands at 146 k-points) to 34 s (bands at 263 k-points) on 16 vCPUs (Intel Xeon), summing to 1.9 min.", "BoltzTraP2, band interpolation and Boltzmann transport (24 atoms, 4 bands, 663 irreducible k-points): 10 s on 4 vCPUs (Intel Xeon).", "Together these used 32 vCPU-minutes."]}}